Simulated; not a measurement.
{"formula": "Mn2Co4GaSn", "space_group": "R-3m", "property": "relaxed structure and formation energy", "method": {"name": "r²SCAN", "program": "dft", "known_error": "On magnetic metals in our tests, it missed measured formation enthalpies by 0.08 eV per atom and volumes by 2% on average. Its competing phases and elements may have used any of our builds. Put on one zero, their energies agreed within 0.13 meV per atom in nine of ten, but about one magnetic run in fifty ended in another state."}, "notes": ["A learned potential took the relaxation's first steps, and DFT finished it. No distortion of lower symmetry was looked for, except any that an order of spins or orbitals brings, so the crystal may be unstable against one.", "The values with spin–orbit coupling rest on a further run, with no atom moved and the spins started along c. All the others leave it out.", "The hull is built from a list of measured and predicted phases of these elements, in the same method. Most of those were relaxed by a learned potential and then loosely by DFT, which in a few left the potential's cell as it was.", "In our tests the cohesive energies of 22 transition metals missed by 0.4 eV per atom on average, and a compound carries its elements' errors in proportion.", "The states at the Fermi level are averaged over about 0.1 eV.", "A label such as Co1 counts that element's sites, in the structure's order.", "Our list of phases has no other structure of this formula, so none was compared.", "r²SCAN puts the magnetic metals Cr, Fe and Co too low in energy beside many of their compounds, so one that has been made can seem unstable, most of all where that element is among its competing phases. In our tests, the formation energies of CoSb, Co₂P, Zr₂Co, HfCo₂, FeGe, FeSi and Cr₃Si lay about 0.1 to 0.2 eV per atom above measured ones, but those of Pt's alloys with Cr or Fe (CrPt₃, FePt, FePt₃ and Fe₃Pt) lay about as far below. r²SCAN puts grey tin, the reference for Sn, about 0.1 eV per atom too far below white tin, the metal (against the real difference in Mehl et al., arXiv:2010.07168). So a metal's formation energy can be about 0.1 eV too high for each Sn atom, as our fit to measured intermetallics also finds, with a wide scatter. That changes its energy above the hull only where elemental Sn is a competing phase.", "r²SCAN can give a metal moments that are too large, or that the real one lacks, and can choose the wrong order."], "values": {"formation_energy_eV_per_atom": -0.163, "energy_above_hull_meV_per_atom": 15, "cohesive_energy_eV_per_atom": 4.1, "band_gap_eV": 0.0, "states_at_fermi_level_per_eV_per_atom": 0.54, "unenhanced_sommerfeld_coefficient_mJ_per_K2_per_mol_of_atoms": 1.26, "density_g_per_cm3": 8.99, "volume_Å3_per_atom": 12.34, "magnetic_order": "ferromagnetic", "kind_of_order_is_decided_in_this_method": true, "net_moment_μB_per_formula_unit": 9.74, "formation_energy_with_spin_orbit_eV_per_atom": -0.163, "band_gap_with_spin_orbit_eV": 0.0, "states_at_fermi_level_with_spin_orbit_per_eV_per_atom": 0.54, "dimensions_of_bonding": 3, "is_polar": false, "nearest_neighbours_Å": {"Mn–Co": 2.42, "Co–Ga": 2.46, "Co–Sn": 2.54}, "neighbours": {"Mn": "8 Co at 2.42 to 2.64 Å, 3 Ga at 2.88 Å and 3 Sn at 2.94 Å", "Co1": "1 Ga at 2.46 Å, 4 Mn (3 at 2.51 and 1 at 2.64 Å), 3 Sn at 2.54 Å and 6 Co (3 at 2.90 and 3 at 2.99 Å)", "Co2": "4 Mn (1 at 2.42 and 3 at 2.52 Å), 3 Ga at 2.50 Å, 1 Sn at 2.58 Å and 6 Co (3 at 2.85 and 3 at 2.90 Å)", "Ga": "8 Co (2 at 2.46 and 6 at 2.50 Å) and 6 Mn at 2.88 Å", "Sn": "8 Co (6 at 2.54 and 2 at 2.58 Å) and 6 Mn at 2.94 Å"}, "lowest_mixture_of_other_formulas": [{"formula": "Co2MnSn", "space_group": "Fm-3m", "share_of_atoms": 0.5, "formation_energy_eV_per_atom": -0.132, "structure_is_from": "the Materials Project"}, {"formula": "Mn4Co11Ga5", "space_group": "R-3m", "share_of_atoms": 0.417, "formation_energy_eV_per_atom": -0.213, "structure_is_by_analogy": true}, {"formula": "Mn2CoGa", "space_group": "Cmcm", "share_of_atoms": 0.083, "formation_energy_eV_per_atom": -0.277, "structure_is_from": "our own calculations"}], "energy_above_that_mixture_meV_per_atom": 15}, "structure": {"cell": {"a": 4.114, "c": 20.202}, "sites": [["Mn", "6c", 0, 0, 0.2524], ["Co", "6c", 0, 0, 0.1217], ["Co", "6c", 0, 0, 0.3724], ["Ga", "3a", 0, 0, 0], ["Sn", "3b", 0, 0, 0.5]], "relaxed_in": "r²SCAN", "before_relaxation": {"source": "a guess, made by putting other elements into another crystal's structure, and relaxing or resizing it with learned potentials", "space_group": "R-3m", "cell": {"a": 4.114, "c": 20.201}, "sites": [["Mn", "6c", 0, 0, 0.2528], ["Co", "6c", 0, 0, 0.122], ["Co", "6c", 0, 0, 0.3726], ["Ga", "3a", 0, 0, 0], ["Sn", "3b", 0, 0, 0.5]]}}, "notes_on_the_results": {"notes": ["The formation energy is relative to antiferromagnetic δ-Mn (lower in r²SCAN than its usual form), ferromagnetic fcc Co (lower in r²SCAN than its usual form), α-Ga and grey Sn.", "The relaxed crystal is itself among the listed phases, one built by analogy with a form of Mn₂Co₄GaGe."]}, "run_times": {"relaxation_and_ground_state": ["The learned potential PET-OMat, first guess at the structure, which DFT may not use (8 atoms): 14 s on 4 vCPUs (AMD EPYC).", "r²SCAN single point, 18 runs (spin-polarised): from 9 s (8 atoms, 108 k-points) to 35 s (16 atoms, 196 k-points, light settings) on 4 vCPUs (AMD EPYC), summing to 6.3 min.", "r²SCAN single point, 19 runs (16 atoms, spin-polarised): from 10 s to 43 s (both of those: 196 k-points, light settings) on 16 vCPUs (AMD EPYC), summing to 5.6 min.", "r²SCAN relaxation, 4 runs (spin-polarised): from 17 s (8 atoms, 500 k-points, 4 steps) to 47 s (16 atoms, 224 k-points, 7 steps) on 16 vCPUs (AMD EPYC), summing to 2.0 min.", "r²SCAN single point with band energies (8 atoms, 864 k-points, bands at 213 k-points, spin-polarised): 18 s on 16 vCPUs (AMD EPYC).", "r²SCAN single point with density of states (8 atoms, 196 k-points, 1,568-point k-mesh for the density of states, spin-polarised): 12 s on 16 vCPUs (AMD EPYC).", "r²SCAN+SOC single point with density of states (8 atoms, 196 k-points, 1,568-point k-mesh for the density of states): 22 s on 16 vCPUs (AMD EPYC).", "Together these used 2.7 vCPU-hours."]}}